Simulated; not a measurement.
{"formula": "K2B12F12·2H2O", "space_group": "P2_1/c", "property": "effective masses", "method": {"name": "r²SCAN without spin–orbit coupling or phonons, as the bare bands' conductivity masses, averaged over each edge's carriers at 300 K", "program": "The DFT code and BoltzTraP2 26.3.1", "known_error": "We have no test on bands as narrow as its holes', whose masses depend strongly on the functional, and whose real carriers often hop as small polarons, while in our tests the electrons' masses of 12 semiconductors were 8% off HSE06's."}, "notes": ["A carrier's mass is the harmonic mean over directions.", "The distance to the next band is the least at one k-point, among the states within 0.1 eV of the edge.", "A density-of-states mass gives the effective density of states at 300 K, and can lie under the conductivity mass where a band isn't parabolic.", "Values are capped at 50 mₑ. A heavier mass is only rough, and the interpolation's noise can make it far too light.", "Coordinates of k are in the reciprocal axes of the conventional cell.", "The remaining notes are on the crystal's structure and ground state.", "The gap in r²SCAN is typically 20 to 30% too narrow, by our tests."], "structure": {"cell": {"a": 7.309, "b": 11.26, "c": 9.195, "beta": 103.33}, "sites": [["K", "4e", 0.1254, 0.157, 0.438], ["H", "4e", 0.1939, 0.6188, 0.8494], ["H", "4e", 0.295, 0.6051, 1.0123], ["B", "4e", 0.2932, 0.0564, 0.0214], ["B", "4e", 0.3009, 0.5599, 0.3902], ["B", "4e", 0.3667, 0.5889, 0.5882], ["B", "4e", 0.3799, 0.0861, 0.8586], ["B", "4e", 0.489, 0.0398, 0.1768], ["B", "4e", 0.4976, 0.1474, 0.0342], ["O", "4e", 0.1762, 0.5884, 0.9436], ["F", "4e", 0.1288, 0.1101, 0.0364], ["F", "4e", 0.1428, 0.6072, 0.2966], ["F", "4e", 0.2591, 0.6605, 0.6578], ["F", "4e", 0.2703, 0.1581, 0.7499], ["F", "4e", 0.4789, 0.0748, 0.3192], ["F", "4e", 0.4875, 0.232, 0.5587]], "relaxed_in": "r²SCAN", "starting_structure": "a measured one from the Crystallography Open Database"}, "values": {"electron_mass_mₑ": 0.76, "electron_masses_by_direction_mₑ": {"along b": 0.74, "at 16° from c": 0.75, "at 16° from the normal to the bc plane": 0.8}, "electron_density_of_states_mass_mₑ": 0.75, "effective_density_of_conduction_states_at_300_K_per_cm3": 1.6e+19, "conduction_bottom_at": "Γ", "distance_to_the_next_conduction_band_eV": 0.58, "hole_mass_mₑ": "over 50", "hole_masses_by_direction_mₑ": {"at 11° from [10−1]": "over 50", "along b": "over 50", "at 2° from [101]": "over 50"}, "hole_density_of_states_mass_mₑ": 26, "effective_density_of_valence_states_at_300_K_per_cm3": 3.3e+21, "valence_top_at": "zone-boundary point k = (0.5, 0, 0)", "distance_to_the_next_valence_band_eV": 0.0}, "ground_state": {"method": "r²SCAN", "program": "dft", "energy_above_hull_meV_per_atom": 214, "magnetic_order": "none"}, "notes_on_the_results": {"notes": ["Holes, whose edge lies at the zone-boundary point k = (0.5, 0, 0): 110 mₑ at 11° from [10−1], 120 along b and 170 at 2° from [101], with a harmonic mean of 130. Their density-of-states mass, with all bands and valleys, is 25.7 mₑ. At the edge's own wavevector, the next band lies 0.02 eV lower. Among the states within 0.1 eV of the edge, that vertical distance falls to zero."]}, "run_times": {"this_property": ["r²SCAN single point with band energies, 6 runs (64 atoms, 12 k-points): from 24 s (bands at 21 k-points) to 3.3 min (bands at 320 k-points) on 16 vCPUs (Intel Xeon), summing to 12 min.", "BoltzTraP2, band interpolation and Boltzmann transport (64 atoms, 10 bands, 336 irreducible k-points): 9 s on 4 vCPUs (Intel Xeon).", "Together these used 3.3 vCPU-hours."]}}